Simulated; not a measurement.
{"material": "Fdd2 Ag₂O₃(010) on I4/m XeIF₇(001)", "family": "junctions of semiconductors and insulators", "design": {"substrate": "XeIF7", "film": "Ag2O3", "fit": 1}, "method": "One abrupt interface between two stoichiometric slabs in vacuum, at 0 K, with the film strained to the substrate. Indices are on the axes of each space group's standard setting. Each crystal was relaxed beforehand in r²SCAN+rVV10 in VASP. The learned potential PET-MAD ranked its faces and endings, and with D3 chose the arrangement, and but for magnetic metals and some other magnets set the film's thinning and inner displacements and each slab's far face, which DFT holds as they are. r²SCAN+rVV10 in our DFT code (PAW, 480 eV, dipole correction) relaxed up to 6 Å on each side of the interface, and the same atoms of each slab alone, for up to three pairs of endings. The values are those of the pair with the highest work of separation less the cost of its two cuts, which is the potential's less what the bare slabs gain in DFT. Band edges are those of the unstrained bulk crystals in HSE06, plus any spin–orbit shift from r²SCAN in VASP, lined up by the atoms' potentials in each slab's middle, and followed to the interface along any field there.", "check_against_measurements": {"summary": "The valence offsets were compared with published measurements on 103 pairs, whatever face was measured, and the conduction offsets on 40, many of them derived from measured gaps. They were 0.91 and 0.93 eV off (root mean square). Half of the valence offsets were within 0.38 eV, but 19 missed by over 1 eV, and the worst by 3.9 eV. Sorted afterwards, those with a face that is said to be made neutral by a partly filled plane, or with a warning of a field, did no better than predicting no change, and those with a gap of over 6 eV were about 1.2 eV off. The work and the dipole are unchecked. About a fifth of the library was added after this comparison: most of its magnets, ordered alloys and semimetals, every crystal of over 24 atoms, and those with Pr, Nd or a noble gas.", "properties": {"valence offset": {"bar": "missed, with a mean error in a change of 0.92 eV, against a bar of 0.35 and 1.76 for predicting no change", "least_change_taken_as_resolved": "0.95 eV"}, "conduction offset": {"bar": "missed, with a mean error in a change of 0.70 eV, against a bar of 0.35 and 1.42 for predicting no change", "least_change_taken_as_resolved": "0.95 eV"}}}, "known_limit": "Our DFT code often warns that a k-mesh, which is shifted off Γ, lacks the crystal's symmetry. For 107 bulk crystals with that warning, the HSE06 gaps were within 0.1 eV of VASP's. Its effect on the slabs is untested.", "warnings": ["Nothing tests how far the two crystals would react in time, or whether this interface could be grown. Other faces, endings or oxygen contents can give very different values."], "caution": "Some of these results are doubtful; see the notes after them.", "substrate": {"formula": "XeIF7", "space_group": "I4/m", "lattice_lengths_A": [7.415, 7.415, 10.536], "face": "(001)", "cells_in_the_ending": 1, "outer_planes_before_relaxing": "F, F₄ at 1.5 Å, I at 1.8 Å", "on_the_relaxed_bare_face": "each element's outermost atom lies at a depth of 0.0 Å for F, 1.8 Å for I and 4.1 Å for Xe", "hse06_gap_eV": 4.69, "r2scan_rvv10_gap_without_spin_orbit_coupling_eV": 3.56, "spin_orbit_coupling_included": true, "bare_ionisation_energy_eV": 10.29, "bare_electron_affinity_eV": 5.6}, "film": {"formula": "Ag2O3", "space_group": "Fdd2", "lattice_lengths_A": [10.478, 12.9, 3.621], "face": "(010)", "cells_in_the_ending": 1, "outer_planes_before_relaxing": "O, Ag at 0.5 Å, O at 1.1 Å, Ag at 1.7 Å", "on_the_relaxed_bare_face": "each element's outermost atom lies at a depth of 0.0 Å for O and 0.5 Å for Ag", "note": "The lattice lengths are the unstrained crystal's, and the bare levels the strained film's.", "hse06_gap_eV": 1.7, "r2scan_rvv10_gap_without_spin_orbit_coupling_eV": 0.71, "spin_orbit_coupling_included": true, "bare_ionisation_energy_eV": 7.6, "bare_electron_affinity_eV": 5.9}, "fit": "3 cells of Ag₂O₃(010) on 1 of XeIF₇(001), with [10-3] along [100], in 55.0 Å² and 177 atoms; the film is strained by +0.1% and −3.5% in the plane and +1.7% along its normal", "values": {"valence_offset_eV": 3.03, "conduction_offset_eV": 0.04, "work_of_separation_J_per_m2": 0.16, "shortest_distance_across_A": 2.41, "interface_dipole_eV": 0.34, "alignment": "between types I and II, as the two conduction edges are nearly level"}, "standard_errors": {}, "definitions": {"valence_offset_eV": "The film's valence edge less the substrate's.", "conduction_offset_eV": "The film's conduction edge less the substrate's.", "work_of_separation_J_per_m2": "The energy to part the interface into two relaxed slabs, with the film still strained.", "shortest_distance_across_A": "The shortest distance between an atom of the substrate and one of the film.", "interface_dipole_eV": "How far joining raises the film's levels against the substrate's, from where a common vacuum level puts them."}, "search": ["the learned potential PET-MAD, with D3's dispersion, relaxed 32 placings, and has a work of separation of 0.24 J/m² for this one", "XeIF₇ ends, before relaxing and in one cell of its face, in F, F₄ at 1.5 Å, I at 1.8 Å", "Ag₂O₃ ends, before relaxing and in one cell of its face, in O, Ag at 0.5 Å, O at 1.1 Å, Ag at 1.7 Å"], "other_endings": [], "bonding": "shortest distance across 2.41 Å (Ag–F, the film's atom first); contacts within 1.17 times their covalent radii and 0.7 Å of both atoms' shortest: none", "structure": {"cell_A": [[7.415, 0.0, 0.0], [0.0, 7.415, 0.0], [0.0, 0.0, 60.48]], "symbols": "F F F F F I Xe Xe F F F F F I F F F F F F F F I F Xe Xe F F F F F I F F F F F F F F I F Xe Xe F F F F F I F F F F F F F F I F Xe Xe F F F F I F F F F F O Ag O Ag O O Ag O Ag O O Ag O Ag O O Ag O Ag O O Ag O Ag O O Ag O Ag O O Ag O Ag O O Ag O Ag O O Ag O Ag O O Ag O Ag O O Ag O Ag O O Ag O Ag O O Ag O Ag O O Ag O Ag O O Ag O Ag O O Ag O Ag O O Ag O Ag O O Ag O Ag O O Ag O Ag O O Ag O Ag O O Ag O Ag O", "substrate_atoms": 72, "positions_from_the_learned_potential_A": [[3.73, 3.7, 6.75], [1.91, 4.25, 8.3], [4.26, 5.51, 8.32], [5.54, 3.15, 8.32], [3.18, 1.88, 8.3], [3.72, 3.7, 8.61], [0.02, 3.71, 10.9], [3.72, 7.41, 10.91], [5.58, 4.51, 10.9], [1.89, 2.91, 10.89], [4.52, 1.86, 10.9], [2.92, 5.56, 10.89], [0.01, 7.41, 12.12], [3.71, 3.71, 13.1], [5.53, 3.22, 13.42], [3.23, 1.89, 13.42], [1.89, 4.19, 13.42], [4.19, 5.53, 13.43], [5.6, 0.48, 13.66], [0.47, 1.82, 13.67], [1.83, 6.95, 13.67], [6.93, 5.59, 13.67], [0.0, 0.0, 14.0], [3.71, 3.71, 14.96], [3.71, 0.0, 16.2], [0.0, 3.71, 16.2], [1.83, 0.79, 16.2], [5.59, 6.63, 16.2], [0.79, 5.59, 16.2], [6.63, 1.83, 16.2], [3.71, 3.71, 17.43], [0.0, 0.0, 18.39], [1.81, 6.94, 18.72], [6.94, 5.61, 18.72], [5.61, 0.48, 18.72], [0.48, 1.81, 18.72], [1.9, 4.19, 18.94], [4.19, 5.52, 18.94], [5.52, 3.23, 18.94], [3.23, 1.9, 18.94], [3.71, 3.71, 19.27], [0.0, 0.0, 20.23], [0.0, 3.71, 21.47], [3.71, 0.0, 21.47], [5.54, 4.5, 21.47], [1.88, 2.92, 21.47], [4.5, 1.88, 21.47], [2.92, 5.54, 21.47], [0.0, 0.0, 22.7], [3.71, 3.71, 23.66], [5.53, 3.23, 23.99], [3.22, 1.89, 23.99], [1.89, 4.18, 24.01], [4.18, 5.53, 24.01], [5.59, 0.48, 24.24], [0.47, 1.82, 24.25], [1.83, 6.94, 24.25], [6.93, 5.58, 24.24], [7.41, 7.41, 24.55], [3.71, 3.69, 25.55], [3.72, 0.03, 26.77], [7.41, 3.7, 26.76], [1.83, 0.78, 26.77], [5.61, 6.66, 26.82], [0.76, 5.59, 26.78], [6.64, 1.81, 26.81], [0.03, 7.39, 28.89], [1.76, 6.63, 29.19], [6.7, 5.67, 29.28], [5.73, 0.7, 29.38], [0.79, 1.7, 29.26], [0.13, 7.37, 30.81], [1.33, 5.13, 53.73], [6.82, 5.03, 53.29], [2.39, 2.46, 53.04], [2.23, 4.29, 52.16], [7.18, 3.72, 51.53], [3.37, 3.66, 50.54], [5.92, 4.15, 50.04], [1.06, 4.77, 49.39], [0.45, 2.18, 48.81], [4.91, 4.61, 48.35], [7.38, 3.38, 47.23], [5.4, 3.43, 46.77], [3.54, 3.52, 46.15], [0.96, 2.91, 45.53], [0.9, 4.89, 45.07], [2.13, 2.42, 43.95], [7.14, 5.38, 43.49], [7.25, 3.52, 42.87], [1.69, 3.43, 42.25], [6.15, 5.85, 41.79], [1.2, 4.62, 40.67], [6.64, 4.66, 40.21], [2.31, 2.28, 39.6], [2.2, 4.14, 38.98], [7.07, 3.66, 38.51], [3.37, 3.66, 37.39], [5.87, 4.14, 36.92], [1.03, 4.74, 36.38], [0.44, 2.19, 35.69], [4.86, 4.59, 35.2], [7.4, 3.47, 34.2], [5.47, 3.43, 33.6], [3.66, 3.54, 32.65], [1.32, 3.07, 32.54], [1.44, 5.01, 32.04], [3.8, 0.18, 53.73], [1.88, 0.08, 53.29], [4.86, 4.93, 53.04], [4.7, 6.76, 52.16], [2.24, 6.19, 51.53], [5.84, 6.13, 50.54], [0.98, 6.62, 50.04], [3.53, 7.24, 49.39], [2.92, 4.65, 48.81], [7.38, 7.09, 48.35], [2.44, 5.85, 47.23], [0.46, 5.9, 46.77], [6.02, 5.99, 46.15], [3.44, 5.38, 45.53], [3.37, 7.36, 45.07], [4.6, 4.89, 43.95], [2.2, 0.43, 43.49], [2.31, 5.99, 42.87], [4.16, 5.9, 42.25], [1.2, 0.91, 41.79], [3.68, 7.09, 40.67], [1.69, 7.14, 40.21], [4.78, 4.75, 39.6], [4.67, 6.61, 38.98], [2.13, 6.13, 38.51], [5.84, 6.13, 37.39], [0.93, 6.61, 36.94], [3.54, 7.24, 36.31], [2.88, 4.68, 35.71], [7.36, 7.05, 35.21], [2.41, 5.95, 34.25], [0.51, 5.91, 33.59], [5.97, 5.99, 32.78], [3.66, 5.5, 32.38], [3.59, 0.0, 32.01], [6.28, 2.65, 53.73], [4.35, 2.56, 53.29], [7.33, 7.4, 53.04], [7.17, 1.82, 52.16], [4.71, 1.25, 51.53], [0.9, 1.19, 50.54], [3.45, 1.68, 50.04], [6.01, 2.29, 49.39], [5.4, 7.12, 48.81], [2.44, 2.14, 48.35], [4.91, 0.91, 47.23], [2.93, 0.96, 46.77], [1.07, 1.05, 46.15], [5.91, 0.43, 45.53], [5.84, 2.42, 45.07], [7.08, 7.36, 43.95], [4.67, 2.91, 43.49], [4.78, 1.05, 42.87], [6.64, 0.96, 42.25], [3.67, 3.38, 41.79], [6.15, 2.14, 40.67], [4.16, 2.19, 40.21], [7.25, 7.23, 39.6], [7.14, 1.67, 38.98], [4.6, 1.19, 38.51], [0.9, 1.19, 37.39], [3.42, 1.68, 36.94], [5.99, 2.28, 36.32], [5.4, 7.12, 35.68], [2.45, 2.15, 35.23], [5.02, 0.93, 34.12], [3.04, 0.95, 33.65], [1.19, 1.17, 33.0], [6.06, 0.53, 32.39], [6.23, 2.47, 32.05]], "relaxed_positions_A": [[3.73, 3.7, 6.75], [1.91, 4.25, 8.3], [4.26, 5.51, 8.32], [5.54, 3.15, 8.32], [3.18, 1.88, 8.3], [3.72, 3.7, 8.61], [0.02, 3.71, 10.9], [3.72, 7.41, 10.91], [5.58, 4.51, 10.9], [1.89, 2.91, 10.89], [4.52, 1.86, 10.9], [2.92, 5.56, 10.89], [0.01, 7.41, 12.12], [3.71, 3.71, 13.1], [5.53, 3.22, 13.42], [3.23, 1.89, 13.42], [1.89, 4.19, 13.42], [4.19, 5.53, 13.43], [5.6, 0.48, 13.66], [0.47, 1.82, 13.67], [1.83, 6.95, 13.67], [6.93, 5.59, 13.67], [0.0, 0.0, 14.0], [3.71, 3.71, 14.96], [3.71, 0.0, 16.2], [0.0, 3.71, 16.2], [1.83, 0.79, 16.2], [5.59, 6.63, 16.2], [0.79, 5.59, 16.2], [6.63, 1.83, 16.2], [3.71, 3.71, 17.43], [0.0, 0.0, 18.39], [1.81, 6.94, 18.72], [6.94, 5.61, 18.72], [5.61, 0.48, 18.72], [0.48, 1.81, 18.72], [1.9, 4.19, 18.94], [4.19, 5.52, 18.94], [5.52, 3.23, 18.94], [3.23, 1.9, 18.94], [3.71, 3.71, 19.27], [0.0, 0.0, 20.23], [0.0, 3.71, 21.47], [3.71, 0.0, 21.47], [5.54, 4.5, 21.47], [1.88, 2.92, 21.47], [4.5, 1.88, 21.47], [2.92, 5.54, 21.47], [0.0, 0.0, 22.7], [3.71, 3.71, 23.66], [5.51, 3.22, 23.99], [3.23, 1.9, 24.0], [1.9, 4.18, 23.99], [4.18, 5.52, 24.0], [5.62, 0.48, 24.23], [0.51, 1.81, 24.22], [1.83, 6.93, 24.21], [6.95, 5.61, 24.21], [7.44, 7.42, 24.54], [3.7, 3.7, 25.52], [3.76, -0.0, 26.74], [7.48, 3.68, 26.73], [1.89, 0.76, 26.71], [5.63, 6.63, 26.72], [0.82, 5.56, 26.68], [6.69, 1.82, 26.74], [0.11, 7.36, 28.91], [1.87, 6.67, 29.13], [6.85, 5.61, 29.19], [5.78, 0.6, 29.31], [0.79, 1.71, 29.21], [0.18, 7.33, 30.75], [1.31, 5.12, 53.73], [6.79, 5.02, 53.3], [2.36, 2.45, 53.05], [2.2, 4.28, 52.16], [7.16, 3.72, 51.53], [3.35, 3.65, 50.55], [5.9, 4.14, 50.04], [1.04, 4.76, 49.4], [0.43, 2.17, 48.82], [4.88, 4.61, 48.35], [7.36, 3.37, 47.23], [5.37, 3.42, 46.77], [3.52, 3.51, 46.16], [0.94, 2.9, 45.54], [0.87, 4.88, 45.08], [2.11, 2.41, 43.95], [7.12, 5.37, 43.49], [7.23, 3.51, 42.88], [1.67, 3.42, 42.26], [6.12, 5.84, 41.8], [1.18, 4.61, 40.68], [6.61, 4.66, 40.21], [2.28, 2.27, 39.6], [2.17, 4.13, 38.98], [7.05, 3.65, 38.52], [3.34, 3.65, 37.4], [5.87, 4.15, 36.93], [1.05, 4.76, 36.37], [0.42, 2.21, 35.73], [4.85, 4.58, 35.21], [7.35, 3.46, 34.23], [5.45, 3.46, 33.59], [3.59, 3.59, 32.78], [1.17, 3.06, 32.53], [1.19, 4.96, 32.02], [3.78, 0.17, 53.73], [1.85, 0.08, 53.3], [4.83, 4.92, 53.05], [4.67, 6.75, 52.16], [2.21, 6.19, 51.53], [5.82, 6.12, 50.55], [0.96, 6.62, 50.04], [3.51, 7.23, 49.4], [2.9, 4.64, 48.82], [7.36, 7.08, 48.35], [2.41, 5.84, 47.23], [0.43, 5.89, 46.77], [5.99, 5.98, 46.16], [3.41, 5.37, 45.54], [3.34, 7.36, 45.08], [4.58, 4.89, 43.95], [2.17, 0.43, 43.49], [2.28, 5.98, 42.88], [4.14, 5.89, 42.26], [1.18, 0.9, 41.8], [3.65, 7.08, 40.68], [1.67, 7.13, 40.21], [4.75, 4.75, 39.6], [4.65, 6.61, 38.98], [2.11, 6.12, 38.52], [5.81, 6.12, 37.4], [0.93, 6.62, 36.93], [3.53, 7.24, 36.35], [2.89, 4.68, 35.73], [7.33, 7.05, 35.22], [2.4, 5.91, 34.22], [0.49, 5.92, 33.6], [6.0, 6.05, 32.87], [3.6, 5.53, 32.48], [3.6, 0.02, 32.03], [6.25, 2.65, 53.73], [4.32, 2.55, 53.3], [7.3, 7.39, 53.05], [7.14, 1.81, 52.16], [4.68, 1.24, 51.53], [0.88, 1.18, 50.55], [3.43, 1.67, 50.04], [5.98, 2.29, 49.4], [5.37, 7.11, 48.82], [2.41, 2.14, 48.35], [4.89, 0.9, 47.23], [2.9, 0.95, 46.77], [1.05, 1.04, 46.16], [5.88, 0.43, 45.54], [5.81, 2.41, 45.08], [7.05, 7.36, 43.95], [4.64, 2.9, 43.49], [4.75, 1.04, 42.88], [6.61, 0.95, 42.26], [3.65, 3.37, 41.8], [6.12, 2.14, 40.68], [4.14, 2.18, 40.21], [7.23, 7.22, 39.6], [7.12, 1.66, 38.98], [4.58, 1.18, 38.52], [0.87, 1.18, 37.4], [3.41, 1.68, 36.93], [5.99, 2.29, 36.36], [5.38, 7.14, 35.72], [2.4, 2.13, 35.23], [4.92, 0.96, 34.2], [2.99, 0.99, 33.63], [1.13, 1.16, 32.95], [6.05, 0.56, 32.49], [6.15, 2.48, 32.04]], "largest_force_eV_per_A": 0.165}, "notes_on_the_results": {"warnings": ["Alone, the slab of Ag₂O₃ has states deep in its gap, as a face that isn't fully reconstructed does. Its bare levels, the dipole and the work may therefore be far from a real surface's, and so may the line-up where the crystals hardly bond.", "XeIF₇ relaxed to a volume 10% under that of the measured structure from which it started.", "This crystal is an adduct of XeF₂ and IF₅ molecules."]}, "run_times": ["structure search with the learned potential PET-MAD and D3 (177 atoms): 508 s on 16 vCPUs (AMD EPYC).", "r²SCAN+rVV10 potentials and edges of a bulk crystal in our DFT code, 2 runs (10 to 18 atoms): 9 to 10 s each on 16 vCPUs (AMD EPYC, Intel Xeon).", "HSE06 band edges of a bulk crystal in our DFT code, 2 runs (10 to 18 atoms): 17 to 29 s each on 16 vCPUs (AMD EPYC, Intel Xeon).", "r²SCAN+rVV10 relaxation of a slab in our DFT code, 3 runs (72 to 177 atoms): 104 to 916 s each on 16 vCPUs (Intel Xeon).", "r²SCAN+rVV10 single point of a slab in our DFT code, 3 runs (72 to 177 atoms): 58 to 361 s each on 16 vCPUs (AMD EPYC, Intel Xeon)."]}